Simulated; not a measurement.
{"formula": "PtAu8", "space_group": "I4/mmm", "property": "electric field gradients and quadrupole couplings", "method": {"name": "r²SCAN", "program": "dft", "known_error": "These runs use's own PAW data, which differ from the ground state's."}, "notes": ["The gradients are for atoms at rest. Vzz is the tensor's principal value of largest size. A coupling is the size of eQVzz/h, for the isotope's tabulated quadrupole moment Q (Stone, IAEA, INDC(NDS)-0833, 2021). A site's number counts its element's sites in the structure's order.", "Spin–orbit coupling is left out, which can move the gradients at and beside Pt and Au. In our tests it moved some heavy elements' by next to nothing, and Bi's in Bi₂Se₃ by over half.", "We haven't compared a gradient at Pt with measurement, so the known error doesn't cover it."], "caution": "Some of these results are doubtful; see the notes after them.", "values": {"sites": {"Pt": {"Vzz_1e21_V_per_m2": 0.73, "asymmetry": 0.0}, "Au1": {"Vzz_1e21_V_per_m2": 3.33, "asymmetry": 0.02, "Vzz_axis": "at right angles to c", "isotope": "197Au", "quadrupole_coupling_size_MHz": 44.0, "highest_NQR_line_MHz": 22.0}, "Au2": {"Vzz_1e21_V_per_m2": -3.49, "asymmetry": 0.12, "Vzz_axis": "at right angles to c (along its bonds to Au and Pt)", "isotope": "197Au", "quadrupole_coupling_size_MHz": 46.2, "highest_NQR_line_MHz": 23.1}}}, "structure": {"cell": {"a": 8.628, "c": 4.166}, "sites": [["Pt", "2a", 0, 0, 0], ["Au", "8h", 0.3348, 0.3348, 0], ["Au", "8i", 0.3319, 0, 0]], "relaxed_in": "r²SCAN", "starting_structure": "a calculated one from the Alexandria database"}, "ground_state": {"method": "r²SCAN", "program": "dft", "energy_above_hull_meV_per_atom": 5, "magnetic_order": "none"}, "notes_on_the_results": {"notes": ["By Löwdin's projections in the DFT code, Au1's d orbitals hold 9.76 electrons, and dxy + dx²−y² − (dxz + dyz)/2 − dz² is −0.01, with z along the axis of Vzz; Au2's d orbitals hold 9.77 electrons, and dxy + dx²−y² − (dxz + dyz)/2 − dz² is +0.01, with z along the axis of Vzz. These counts move charge from anions to cations, so they compare only between sites with like neighbours, and to about 0.03 electron. A positive imbalance makes Vzz more positive, but uneven p orbitals, which aren't counted, often outweigh it.", "The gradient at Pt is what is left of large parts that cancel.", "The gradient at Au1 and Au2 is less sure than the known error says. Those of linear gold(I) were 11 to 38% too small, and those of square-planar gold(III) up to 1.9 mm/s off, most of all where the measured one is near zero.", "At Pt, a coarser mesh of k-points may change the gradient by up to a quarter, or by 0.04 × 10²¹ V/m² where it is small."]}, "run_times": {"this_property": ["r²SCAN single point with electric field gradients (9 atoms, 2,560 k-points): 74 s on 4 vCPUs (Intel Xeon).", "r²SCAN single point with electric field gradients on a coarser k-mesh as a check (9 atoms, 1,215 k-points): 43 s on 4 vCPUs (Intel Xeon).", "r²SCAN single point (9 atoms, 648 k-points): 45 s on 4 vCPUs (Intel Xeon).", "Together these used 11 vCPU-minutes."]}}